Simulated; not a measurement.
{"formula": "Sr2Pt3Al5", "space_group": "Cmc2_1", "property": "orbital make-up of the electronic states", "method": {"name": "r²SCAN, with Löwdin's projections of the states", "program": "our DFT code", "known_error": "In our tests on 61 crystals, our DFT code and VASP agreed within 0.05 eV on a centre and 1 point on a share nine times in ten, but another choice of orbitals often changes a share by 10 to 60% of itself, and typically moves a centre by 0.1 eV, or by 0.3 for an early metal's d and 0.7 for a metal's p."}, "notes": ["Our DFT code projects the states on free atoms' orbitals, made orthogonal by Löwdin's method, and our own script averages over energy, so counts and shares are approximate.", "A shell's centre is the mean energy of the middle 80% of its filled states, over all its element's atoms, and its marks are the means around their 10% and 90% points. Its count includes its share of the bonds, so a formally empty shell has one too.", "Energies are from the Fermi level, and states are counted down to −12 eV, or −17 for Al 3p. A shell may have gaps between its marks, so its centre is a mean and needn't be a level. Weight in a distant band can pull a mark far out, and the centre too.", "Densities of states are of both spins, and are converged to about 5%, except beside narrow peaks and in dips. Those at the Fermi level are averaged over about 0.1 eV, so beside a steep edge they take in its tail.", "The rest of the states lies in shells that aren't named, such as most elements' outer s, or in no orbital, as between the atoms. Most metals' empty p shells aren't projected on, so their neighbours' counts and shares take in part of that weight.", "The empty d shell of Sr is projected on for the shares, and not for the counts.", "The d shell of Sr is wide enough to take in part of the neighbours' states, so its weight at the Fermi level can be too high.", "These states are calculated without spin–orbit coupling, which would split Pt 5d."], "caution": "The crystal's structure or ground state is in some doubt; see the notes after the results.", "values": {"filled_shells": {"Pt 5d": {"electrons_per_atom": 9.1, "centre_eV": -3.74, "lower_mark_eV": -5.1, "upper_mark_eV": -2.4}, "Al 3p": {"electrons_per_atom": 2.2, "centre_eV": -3.05, "lower_mark_eV": -6.7, "upper_mark_eV": -0.4}}, "states_at_the_fermi_level_per_eV_per_atom": 0.46, "mean_states_per_eV_per_atom_in_ranges_from_the_fermi_level": {"−1.5 to 0 eV": 0.44, "−0.3 to 0 eV": 0.49, "0 to 0.3 eV": 0.43, "0 to 1.5 eV": 0.37}, "shares_at_the_fermi_level_percent": {"Al 3p": 50, "Sr 4d": 21, "Pt 5d": 14, "the rest": 15}, "states_at_the_fermi_level_per_eV_per_atom_of_its_element": {"Sr 4d": 0.49, "Pt 5d": 0.21, "Al 3p": 0.47}}, "structure": {"cell": {"a": 4.342, "b": 26.533, "c": 6.874}, "sites": [["Sr", "4a", 0, 0.0185, 0], ["Sr", "4a", 0, 0.3202, 0.043], ["Pt", "4a", 0, 0.112, 0.7545], ["Pt", "4a", 0, 0.2733, 0.5603], ["Pt", "4a", 0, 0.435, 0.7875], ["Al", "4a", 0, 0.1058, 0.3678], ["Al", "4a", 0, 0.2067, 0.8635], ["Al", "4a", 0, 0.2146, 0.2546], ["Al", "4a", 0, 0.3687, 0.5069], ["Al", "4a", 0, 0.4338, 0.1593]], "relaxed_in": "r²SCAN", "starting_structure": "a guess, made by putting other elements into a known structure and scaling its cell"}, "ground_state": {"method": "r²SCAN", "program": "our DFT code", "energy_above_hull_meV_per_atom": 139, "magnetic_order": "none"}, "notes_on_the_results": {"notes": ["Within 1.5 eV of the Fermi level the density of states, per eV and atom and averaged over about 0.1 eV, is highest (0.52) at −0.35 eV. Within 1.5 eV of the Fermi level it is lowest (0.21) at the upper end of that range.", "The remaining notes are on the crystal's structure and ground state.", "The crystal's relaxation moved far from the starting structure.", "Another structure of this formula, one from Alexandria in space group Ibam, lies 79 meV per atom below the crystal."]}, "run_times": {"this_property": ["Our DFT code, r²SCAN single point with density of states, 2 runs (20 atoms, 320 k-points, 2,250-point k-mesh for the density of states): 5.1 to 7.8 min each on 16 vCPUs (Intel Xeon).", "Of these, the runs added for the analysis of the shells (methods run: r²SCAN) used 82 vCPU-minutes.", "Of these, the runs added for the analysis of the Fermi level (methods run: r²SCAN) used 2.1 vCPU-hours.", "A calculation may also rest on runs that weren't added for it."]}}